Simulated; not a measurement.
{"formula": "Cr(N2H5)2(SO4)2", "space_group": "P-1", "property": "orbital make-up of the electronic states", "method": {"name": "r²SCAN+rVV10, with Löwdin's projections of the states", "program": "our DFT code", "known_error": "In our tests on 61 crystals, our DFT code and VASP agreed within 0.05 eV on a centre and 1 point on a share nine times in ten, but another choice of orbitals often changes a share by 10 to 60% of itself, and typically moves a centre by 0.1 eV, or by 0.3 for an early metal's d and 0.7 for a metal's p."}, "notes": ["Our DFT code projects the states on free atoms' orbitals, made orthogonal by Löwdin's method, and our own script averages over energy, so counts and shares are approximate.", "A shell's centre is the mean energy of the middle 80% of its filled states, over all its element's atoms, and its marks are the means around their 10% and 90% points. Its count includes its share of the bonds, so a formally empty shell has one too.", "Energies are from the valence-band top, and states are counted down to −12 eV. A shell may have gaps between its marks, so its centre is a mean and needn't be a level. Weight in a distant band can pull a mark far out, and the centre too.", "The shares of the highest filled and the lowest empty state are means over any states that are degenerate with them. Those within 0.3 eV can differ, since a flatter band nearby can outweigh that state.", "The rest of the states lies in shells that aren't named, such as most elements' outer s, or in no orbital, as between the atoms. Most metals' empty p shells aren't projected on, so their neighbours' counts and shares take in part of that weight.", "The remaining notes are on the crystal's structure and ground state.", "Without a U, the gap in r²SCAN+rVV10 of a compound with moments on an open d shell can be several times too narrow.", "r²SCAN+rVV10 can choose the wrong magnetic order, or give one to a crystal that really has none."], "caution": "Some of these results are doubtful; see the notes after them.", "structure": {"cell": {"a": 5.473, "b": 5.623, "c": 7.176, "alpha": 92.65, "beta": 103.06, "gamma": 97.25}, "sites": [["Cr", "1a", 0, 0, 0], ["N", "2i", 0.0738, 0.8249, 0.2579], ["N", "2i", 0.2769, 0.6803, 0.279], ["H", "2i", 0.083, 0.2872, 0.7256], ["H", "2i", 0.1238, 0.9413, 0.3784], ["H", "2i", 0.2456, 0.5574, 0.1632], ["H", "2i", 0.2929, 0.5936, 0.4053], ["H", "2i", 0.4442, 0.7954, 0.2866], ["S", "2i", 0.3412, 0.7417, 0.7731], ["O", "2i", 0.1307, 0.7241, 0.8782], ["O", "2i", 0.2938, 0.5212, 0.6413], ["O", "2i", 0.3283, 0.9553, 0.6603], ["O", "2i", 0.4131, 0.2443, 0.0887]], "relaxed_in": "r²SCAN+rVV10", "starting_structure": "a measured one from the Crystallography Open Database"}, "values": {"filled_shells": {"Cr 3d": {"electrons_per_atom": 4.4, "centre_eV": -1.7, "lower_mark_eV": -6.1, "upper_mark_eV": 0.0}, "N 2p": {"electrons_per_atom": 3.5, "centre_eV": -9.22, "lower_mark_eV": -11.7, "upper_mark_eV": -5.3}, "H 1s": {"electrons_per_atom": 0.4, "centre_eV": -9.86, "lower_mark_eV": -11.8, "upper_mark_eV": -6.8}, "S 3p": {"electrons_per_atom": 1.2, "centre_eV": -9.08, "lower_mark_eV": -9.9, "upper_mark_eV": -6.8}, "O 2p": {"electrons_per_atom": 4.8, "centre_eV": -5.75, "lower_mark_eV": -9.4, "upper_mark_eV": -3.5}}, "shares_within_0.3_eV_of_the_valence_band_top_percent": {"Cr 3d": 80, "O 2p": 9, "N 2p": 2, "S 3p": 1, "the rest": 9}, "shares_within_0.3_eV_of_the_conduction_band_bottom_percent": {"Cr 3d": 71, "N 2p": 8, "O 2p": 7, "S 3p": 1, "H 1s": 1, "the rest": 11}, "shares_of_the_highest_filled_state_percent": {"Cr 3d": 79, "O 2p": 9, "N 2p": 2, "S 3p": 1, "the rest": 9}, "shares_of_the_lowest_empty_state_percent": {"Cr 3d": 71, "N 2p": 7, "O 2p": 6, "S 3p": 2, "H 1s": 2, "the rest": 12}}, "ground_state": {"method": "r²SCAN+rVV10", "program": "our DFT code", "energy_above_hull_meV_per_atom": 143, "magnetic_order": "antiferromagnetic"}, "notes_on_the_results": {"notes": ["What a shell has below the lowest energy that is counted, as in the 2s bands of N, O and F, is left out, so its count can be short. That limit may run through a band here, so the marks and centres of N 2p and H 1s may depend on it."]}, "run_times": {"this_property": ["Our DFT code, r²SCAN+rVV10 single point with density of states (50 atoms, 48 k-points, 448-point k-mesh for the density of states, spin-polarised): 2.4 min on 16 vCPUs (AMD EPYC)."]}}